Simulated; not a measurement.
{"formula": "La5N4F", "space_group": "Immm", "property": "orbital make-up of the electronic states", "method": {"name": "r²SCAN, with Löwdin's projections of the states", "program": "our DFT code", "known_error": "In our tests on 61 crystals, our DFT code and VASP agreed within 0.05 eV on a centre and 1 point on a share nine times in ten, but another choice of orbitals often changes a share by 10 to 60% of itself, and typically moves a centre by 0.1 eV, or by 0.3 for an early metal's d and 0.7 for a metal's p."}, "notes": ["Our DFT code projects the states on free atoms' orbitals, made orthogonal by Löwdin's method, and our own script averages over energy, so counts and shares are approximate.", "A shell's centre is the mean energy of the middle 80% of its filled states, over all its element's atoms, and its marks are the means around their 10% and 90% points. Its count includes its share of the bonds, so a formally empty shell has one too.", "What a shell has below the lowest energy that is counted, as in the 2s bands of N, O and F, is left out, so its count can be short.", "Energies are from the Fermi level, and states are counted down to −12 eV. A shell may have gaps between its marks, so its centre is a mean and needn't be a level. Weight in a distant band can pull a mark far out, and the centre too.", "Densities of states are of both spins, and are converged to about 5%, except beside narrow peaks and in dips. Those at the Fermi level are averaged over about 0.1 eV, so beside a steep edge they take in its tail.", "The rest of the states lies in shells that aren't named, such as most elements' outer s, or in no orbital, as between the atoms. Most metals' empty p shells aren't projected on, so their neighbours' counts and shares take in part of that weight.", "The d shell of La is wide enough to take in part of the neighbours' states, so its weight in the filled states and at the Fermi level can be too high.", "The f shell of La is empty in the free atom, so its count is mixed in from other states, and its weight in the filled states and at the Fermi level depends much on the projection."], "values": {"filled_shells": {"La 5d": {"electrons_per_atom": 1.5, "centre_eV": -2.62, "lower_mark_eV": -4.3, "upper_mark_eV": -0.4}, "La 4f": {"electrons_per_atom": 0.2, "centre_eV": -2.49, "lower_mark_eV": -4.0, "upper_mark_eV": -0.5}, "N 2p": {"electrons_per_atom": 3.9, "centre_eV": -2.83, "lower_mark_eV": -3.7, "upper_mark_eV": -2.0}, "F 2p": {"electrons_per_atom": 5.4, "centre_eV": -8.57, "lower_mark_eV": -8.8, "upper_mark_eV": -8.3}}, "states_at_the_fermi_level_per_eV_per_atom": 0.25, "mean_states_per_eV_per_atom_in_ranges_from_the_fermi_level": {"−1.5 to 0 eV": 0.13, "−0.3 to 0 eV": 0.25, "0 to 0.3 eV": 0.31, "0 to 1.5 eV": 0.46}, "shares_at_the_fermi_level_percent": {"La 5d": 77, "La 4f": 13, "N 2p": 8, "F 2p": 1, "the rest": 2}, "states_at_the_fermi_level_per_eV_per_atom_of_its_element": {"La 5d": 0.39, "La 4f": 0.064, "N 2p": 0.053, "F 2p": 0.014}}, "structure": {"cell": {"a": 3.715, "b": 5.285, "c": 18.766}, "sites": [["La", "2a", 0, 0, 0], ["La", "4i", 0, 0, 0.1996], ["La", "4i", 0, 0, 0.3907], ["N", "4j", 0.5, 0, 0.0961], ["N", "4j", 0.5, 0, 0.3052], ["F", "2d", 0.5, 0, 0.5]], "relaxed_in": "r²SCAN", "starting_structure": "a calculated one from the Alexandria database"}, "ground_state": {"method": "r²SCAN", "program": "our DFT code", "energy_above_hull_meV_per_atom": 30, "magnetic_order": "none"}, "notes_on_the_results": {"notes": ["Within 1.5 eV of the Fermi level the density of states, per eV and atom and averaged over about 0.1 eV, is highest (0.60) at +0.80 eV. Within 1.5 eV of the Fermi level it is lowest (0.004) at −1.35 eV."]}, "run_times": {"this_property": ["Our DFT code, r²SCAN single point with density of states (10 atoms, 10×10×10 k-mesh, 18×18×18 k-mesh for the density of states): 56 s on 16 vCPUs (AMD EPYC)."]}}